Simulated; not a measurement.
{"formula": "ScFe6Ga6", "space_group": "Immm", "property": "orbital make-up of the electronic states", "method": {"name": "r²SCAN, with Löwdin's projections of the states", "program": "our DFT code", "known_error": "In our tests on 61 crystals, our DFT code and VASP agreed within 0.05 eV on a centre and 1 point on a share nine times in ten, but another choice of orbitals often changes a share by 10 to 60% of itself, and typically moves a centre by 0.1 eV, or by 0.3 for an early metal's d and 0.7 for a metal's p."}, "notes": ["Our DFT code projects the states on free atoms' orbitals, made orthogonal by Löwdin's method, and our own script averages over energy, so counts and shares are approximate.", "A shell's centre is the mean energy of the middle 80% of its filled states, over all its element's atoms, and its marks are the means around their 10% and 90% points. Its count includes its share of the bonds, so a formally empty shell has one too.", "Energies are from the Fermi level, and states are counted down to −12 eV, or −17 for Sc 3d, Ga 4s and Ga 4p. A shell may have gaps between its marks, so its centre is a mean and needn't be a level. Weight in a distant band can pull a mark far out, and the centre too.", "Densities of states are of both spins, and are converged to about 5%, except beside narrow peaks and in dips. Those at the Fermi level are averaged over about 0.1 eV, so beside a steep edge they take in its tail.", "The rest of the states lies in shells that aren't named, such as most elements' outer s, or in no orbital, as between the atoms. Most metals' empty p shells aren't projected on, so their neighbours' counts and shares take in part of that weight.", "The d shell of Sc is wide enough to take in part of the neighbours' states, so its weight in the filled states and at the Fermi level can be too high.", "The remaining notes are on the crystal's structure and ground state.", "r²SCAN can give a metal moments that are too large, or that the real one lacks, and can choose the wrong order."], "structure": {"cell": {"a": 4.974, "b": 8.453, "c": 8.561}, "sites": [["Sc", "2a", 0, 0, 0], ["Fe", "4h", 0, 0.2571, 0.5], ["Fe", "8k", 0.25, 0.25, 0.25], ["Ga", "4g", 0, 0.3278, 0], ["Ga", "4i", 0, 0, 0.3416], ["Ga", "4j", 0.5, 0, 0.1791]], "relaxed_in": "r²SCAN", "starting_structure": "a measured one from the Crystallography Open Database"}, "values": {"filled_shells": {"Sc 3d": {"electrons_per_atom": 2.0, "centre_eV": -2.13, "lower_mark_eV": -6.2, "upper_mark_eV": -0.4}, "Fe 3d": {"electrons_per_atom": 6.8, "centre_eV": -2.53, "lower_mark_eV": -4.4, "upper_mark_eV": -0.8}, "Ga 4s": {"electrons_per_atom": 1.2, "centre_eV": -6.72, "lower_mark_eV": -9.8, "upper_mark_eV": -2.5}, "Ga 4p": {"electrons_per_atom": 2.4, "centre_eV": -3.58, "lower_mark_eV": -8.1, "upper_mark_eV": -0.9}}, "states_at_the_fermi_level_per_eV_per_atom": 0.4, "mean_states_per_eV_per_atom_in_ranges_from_the_fermi_level": {"−1.5 to 0 eV": 0.7, "−0.3 to 0 eV": 0.41, "0 to 0.3 eV": 0.49, "0 to 1.5 eV": 0.54}, "shares_at_the_fermi_level_percent": {"Fe 3d": 55, "Ga 4p": 29, "Sc 3d": 9, "Ga 4s": 3, "the rest": 4}, "states_at_the_fermi_level_per_eV_per_atom_of_its_element": {"Sc 3d": 0.46, "Fe 3d": 0.48, "Ga 4s": 0.025, "Ga 4p": 0.26}}, "ground_state": {"method": "r²SCAN", "program": "our DFT code", "energy_above_hull_meV_per_atom": 0, "magnetic_order": "ferromagnetic"}, "notes_on_the_results": {"notes": ["Within 1.5 eV of the Fermi level the density of states, per eV and atom and averaged over about 0.1 eV, is highest (1.06) at the lower end of that range. Within 1.5 eV of the Fermi level it is lowest (0.38) at −0.05 eV."]}, "run_times": {"this_property": ["Our DFT code, r²SCAN single point with density of states (13 atoms, 8×8×8 k-mesh, 15×15×15 k-mesh for the density of states, spin-polarised): 2.0 min on 16 vCPUs (AMD EPYC)."]}}